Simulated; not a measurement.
{"formula": "Sr3InAlO6", "space_group": "R-3c", "property": "band gap under pressure", "method": {"name": "r²SCAN, from cells of slightly less and more volume with the shape and atoms relaxed, at 0 K", "program": "dft", "known_error": "In our tests of r²SCAN on nine mostly stiff crystals without moments, the gap's dE/d ln V was on average 1.0 eV from the measured one and its dE/dP 7 meV per GPa, though a soft crystal's error per GPa can be many times that."}, "notes": ["The remaining notes are on the crystal's structure and ground state.", "The gap in r²SCAN is typically 20 to 30% too narrow, by our tests."], "values": {"gap_slope_with_pressure_meV_per_GPa": 46.3, "gap_slope_with_log_volume_eV": -5.66, "least_direct_gap_slope_with_log_volume_eV": -5.05, "hydrostatic_bulk_modulus_GPa": 122}, "structure": {"cell": {"a": 9.662, "c": 11.027}, "sites": [["Sr", "18e", 0.364, 0, 0.25], ["In", "6a", 0, 0, 0.25], ["Al", "6b", 0, 0, 0], ["O", "36f", 0.0201, 0.1694, 0.3922]], "relaxed_in": "r²SCAN", "starting_structure": "a guess, made by putting other elements into another crystal's structure, and relaxing or resizing it with learned potentials"}, "ground_state": {"method": "r²SCAN", "program": "dft", "energy_above_hull_meV_per_atom": 9, "band_gap_eV": 3.56, "magnetic_order": "none"}, "notes_on_the_results": {"notes": ["With 2% less and more volume (steps of 0.02 in ln V), and the shape and atoms relaxed, the pressure changes by +2.56 and −2.34 GPa, which is a bulk modulus of 122 GPa. Each 1% of volume changes a by 0.37% and c by 0.25%.", "The r²SCAN gap changes by +114 meV when squeezed and by −112 meV when stretched, so dE/d ln V is −5.66 eV and dE/dP is 46.3 meV per GPa.", "The least direct gap changes by +102 meV when squeezed and by −100 meV when stretched, so its dE/d ln V is −5.05 eV and its dE/dP is 41.3 meV per GPa."]}, "run_times": {"this_property": ["r²SCAN relaxation in a fixed cell, 5 runs (22 atoms, 128 k-points): from 7 s (1 step) to 18 s (3 steps) on 16 vCPUs (AMD EPYC), summing to 61 s.", "r²SCAN single point with band energies, 3 runs (22 atoms, bands at 24 k-points): from 14 s (32 k-points) to 21 s (54 k-points) on 4 vCPUs (AMD EPYC), summing to 53 s.", "Together these used 20 vCPU-minutes."]}}